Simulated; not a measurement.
{"formula": "MgMnCu4Ga2", "space_group": "P4/mmm", "property": "plasma frequency and Fermi velocity", "method": {"name": "r²SCAN", "program": "The DFT code and BoltzTraP2 26.3.1", "known_error": "In our tests on 28 metals, its plasma frequencies missed the measured ones by 13% in the median and were mostly too high, most of all in the magnets Fe and FeSn, at 1.7 and 2.6 times the measured."}, "notes": ["BoltzTraP2 interpolated the bands from 432 irreducible k-points. The sums over the Fermi surface are at 300 K, without spin–orbit coupling. The plasma frequency is Drude's, unscreened. All electrons are taken to have one mean free path λ, which isn't calculated. Correlations that make electrons heavier are left out.", "These are the figures of the magnetic order that is given, and can change much with that order.", "The remaining notes are on the crystal's structure and ground state.", "r²SCAN can give a metal moments that are too large, or that the real one lacks, and can choose the wrong order."], "values": {"plasma_frequency_eV": 6.38, "rms_fermi_velocity_1e5_m_per_s": 9.29, "resistivity_times_mean_free_path_1e-16_ohm_m2": 12.1, "lowest_plasma_frequency_eV": 5.8, "highest_plasma_frequency_eV": 6.65, "resistivity_times_mean_free_path_along_best_axis_1e-16_ohm_m2": 11.3, "resistivity_times_mean_free_path_along_worst_axis_1e-16_ohm_m2": 14.2, "spin_polarisation_of_current_percent": 50}, "structure": {"cell": {"a": 4.261, "c": 5.894}, "sites": [["Mg", "1a", 0, 0, 0], ["Mn", "1d", 0.5, 0.5, 0.5], ["Cu", "4i", 0, 0.5, 0.2595], ["Ga", "1b", 0, 0, 0.5], ["Ga", "1c", 0.5, 0.5, 0]], "relaxed_in": "r²SCAN", "starting_structure": "a calculated one from the Open Quantum Materials Database"}, "ground_state": {"method": "r²SCAN", "program": "dft", "energy_above_hull_meV_per_atom": 56, "magnetic_order": "ferromagnetic"}, "notes_on_the_results": {"notes": ["The plasma frequency is 6.65 eV in the ab plane and 5.80 along c, with a root mean square of 6.38.", "The resistivity times λ is 11.3 × 10⁻¹⁶ Ω m² in the ab plane and 14.2 along c, with a harmonic mean of 12.1.", "The mean plasma frequency is 5.53 eV for the majority spin and 3.19 eV for the minority spin, which add in squares. In these sums the two spins have 0.12 and 0.12 states per eV and atom, with root-mean-square velocities of 11.5 and 6.51 × 10⁵ m/s. With one relaxation time, the current's spin polarisation is 50%, in favour of the majority spin."]}, "run_times": {"this_property": ["r²SCAN single point with band energies, 5 runs (8 atoms, 864 k-points, spin-polarised): from 10 s (bands at 189 k-points) to 42 s (bands at 320 k-points) on 16 vCPUs, summing to 1.8 min.", "BoltzTraP2, band interpolation and Boltzmann transport, 3 runs (8 atoms, 10 bands): from 18 s (189 irreducible k-points) to 22 s (432 irreducible k-points) on 4 vCPUs (AMD EPYC), summing to 60 s.", "Together these used 32 vCPU-minutes."]}}